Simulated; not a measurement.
{"formula": "KAlAs2O7", "space_group": "P-1", "property": "band gap under pressure", "method": {"name": "r²SCAN, from cells of slightly less and more volume with the shape and atoms relaxed, at 0 K", "program": "dft", "known_error": "In our tests of r²SCAN on nine mostly stiff crystals without moments, the gap's dE/d ln V was on average 1.0 eV from the measured one and its dE/dP 7 meV per GPa, though a soft crystal's error per GPa can be many times that."}, "notes": ["The remaining notes are on the crystal's structure and ground state.", "The gap in r²SCAN is typically 20 to 30% too narrow, by our tests."], "structure": {"cell": {"a": 6.21, "b": 6.3, "c": 8.142, "alpha": 96.43, "beta": 104.74, "gamma": 102.87}, "sites": [["K", "1a", 0, 0, 0], ["K", "1b", 0, 0, 0.5], ["Al", "2i", 0.3763, 0.692, 0.2259], ["As", "2i", 0.173, 0.4678, 0.8109], ["As", "2i", 0.4872, 0.2459, 0.3357], ["O", "2i", 0.0955, 0.6909, 0.2775], ["O", "2i", 0.2153, 0.6503, 0.9865], ["O", "2i", 0.2235, 0.6282, 0.6512], ["O", "2i", 0.3191, 0.3825, 0.2198], ["O", "2i", 0.3371, 0.2898, 0.8212], ["O", "2i", 0.4216, 0.9947, 0.2203], ["O", "2i", 0.4564, 0.2468, 0.5328]], "relaxed_in": "r²SCAN", "starting_structure": "a measured one from the Crystallography Open Database"}, "values": {"gap_slope_with_pressure_meV_per_GPa": 55.4, "gap_slope_with_log_volume_eV": -3.0, "least_direct_gap_slope_with_log_volume_eV": -3.05, "hydrostatic_bulk_modulus_GPa": 54.1}, "ground_state": {"method": "r²SCAN", "program": "dft", "energy_above_hull_meV_per_atom": 0, "band_gap_eV": 4.21, "magnetic_order": "none"}, "notes_on_the_results": {"notes": ["With 2% less and more volume (steps of 0.02 in ln V), and the shape and atoms relaxed, the pressure changes by +1.12 and −1.04 GPa, which is a bulk modulus of 54.1 GPa. Each 1% of volume changes a by 0.24%, b by 0.23% and c by 0.47%, and the angles too.", "The r²SCAN gap changes by +59 meV when squeezed and by −61 meV when stretched, so dE/d ln V is −3.00 eV and dE/dP is 55.4 meV per GPa.", "The least direct gap changes by +60 meV when squeezed and by −62 meV when stretched, so its dE/d ln V is −3.05 eV and its dE/dP is 56.4 meV per GPa."]}, "run_times": {"this_property": ["r²SCAN relaxation in a fixed cell, 9 runs (22 atoms, 144 k-points): from 24 s (2 steps) to 58 s (5 steps) on 16 vCPUs (AMD EPYC), summing to 6.3 min.", "r²SCAN single point with band energies, 3 runs (22 atoms, 40 k-points): from 14 s to 15 s (both of those: bands at 94 k-points) on 16 vCPUs (AMD EPYC), summing to 43 s.", "Together these used 1.9 vCPU-hours."]}}